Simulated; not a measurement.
{"formula": "CaZnNiF6", "space_group": "P4_2nm", "property": "effective masses", "method": {"name": "r²SCAN+U without spin–orbit coupling or phonons, as the bare bands' conductivity masses, averaged over each edge's carriers at 300 K", "program": "The DFT code and BoltzTraP2 26.3.1"}, "notes": ["A carrier's mass is the harmonic mean over directions.", "The distance to the next band is the least at one k-point, among the states within 0.1 eV of the edge.", "The masses are averaged over magnetic domains.", "The moments are held in their order, which a real crystal may have lost at 300 K. Another order, even of nearly the same energy, can halve or double a heavy mass.", "Values are capped at 50 mₑ. A heavier mass is only rough, and the interpolation's noise can make it far too light.", "These masses can depend strongly on the U, and with the same U two codes differed by a quarter in one of our tests. Real carriers in such a crystal may hop as small polarons, which are left out.", "The remaining notes are on the crystal's structure and ground state.", "In our tests on five chlorides and bromides, the gap in r²SCAN with a U was up to 1.5 eV too narrow. We have tested no fluoride, whose gap may be several eV too narrow.", "r²SCAN+U can choose the wrong magnetic order, or give one to a crystal that really has none."], "caution": "Some of these results are doubtful; see the notes after them.", "values": {"electron_mass_mₑ": "over 50", "electron_masses_by_direction_mₑ": {"in the ab plane": 50, "along c": "over 50"}, "electron_density_of_states_mass_mₑ": 23, "effective_density_of_conduction_states_at_300_K_per_cm3": 2.7e+21, "distance_to_the_next_conduction_band_of_its_spin_eV": 0.0, "hole_mass_mₑ": 28, "hole_masses_by_direction_mₑ": {"in the ab plane": 32, "along c": 23}, "hole_density_of_states_mass_mₑ": 19, "effective_density_of_valence_states_at_300_K_per_cm3": 2.1e+21, "distance_to_the_next_valence_band_of_its_spin_eV": 0.0}, "structure": {"cell": {"a": 4.864, "c": 9.665}, "sites": [["Ca", "2a", 0, 0, 0], ["Zn", "2a", 0, 0, 0.3324], ["Ni", "2a", 0, 0, 0.6677], ["F", "4c", 0.1794, 0.1794, 0.5018], ["F", "4c", 0.205, 0.205, 0.8188], ["F", "4c", 0.2072, 0.2072, 0.1799]], "relaxed_in": "r²SCAN+U (U = 2.4 eV on Ni)", "starting_structure": "a calculated one from the Alexandria database"}, "ground_state": {"method": "r²SCAN+U", "program": "dft", "energy_above_hull_meV_per_atom": 45, "magnetic_order": "antiferromagnetic", "kind_of_order_is_decided_in_this_method": false}, "notes_on_the_results": {"notes": ["Electrons: 49.9 mₑ in the ab plane and 70 along c, with a harmonic mean of 55. Their density-of-states mass, with all bands and valleys, is 22.9 mₑ. At the edge's own wavevector, the next band of its spin lies 0.05 eV higher. Among the states within 0.1 eV of the edge, that vertical distance falls to zero.", "The magnetic cell is twice as large as the crystal's primitive cell. That folds the bands, so the next band can be the same one, brought from another wavevector.", "The remaining notes are on the crystal's structure and ground state.", "The magnetic order is undecided, since the lowest states are too close to rank with confidence.", "The gap depends on the order: in r²SCAN+U and on the same k-points, another state, with a net moment of 2.0 μB per formula unit, has a gap that is 0.20 eV narrower."], "on_the_method": {"known_error": "We have no test on magnets or on bands as narrow as its electrons' and holes', whose masses depend strongly on the functional and the U, and whose real carriers often hop as small polarons."}}, "run_times": {"this_property": ["r²SCAN+U single point with band energies, 10 runs (36 atoms, 96 k-points, spin-polarised): from 72 s (bands at 2 k-points) to 4.5 min (bands at 160 k-points) on 16 vCPUs (AMD EPYC), summing to 31 min.", "BoltzTraP2, band interpolation and Boltzmann transport (36 atoms, 30 bands, 385 irreducible k-points): 20 s on 4 vCPUs (Intel Xeon).", "Together these used 8.3 vCPU-hours."]}}